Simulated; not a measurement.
{"formula": "ZrPd9Te2", "space_group": "P4/mmm", "property": "orbital make-up of the electronic states", "method": {"name": "r²SCAN, with Löwdin's projections of the states", "program": "our DFT code", "known_error": "In our tests on 61 crystals, our DFT code and VASP agreed within 0.05 eV on a centre and 1 point on a share nine times in ten, but another choice of orbitals often changes a share by 10 to 60% of itself, and typically moves a centre by 0.1 eV, or by 0.3 for an early metal's d and 0.7 for a metal's p."}, "notes": ["Our DFT code projects the states on free atoms' orbitals, made orthogonal by Löwdin's method, and our own script averages over energy, so counts and shares are approximate.", "A shell's centre is the mean energy of the middle 80% of its filled states, over all its element's atoms, and its marks are the means around their 10% and 90% points. Its count includes its share of the bonds, so a formally empty shell has one too.", "Energies are from the Fermi level, and states are counted down to −12 eV, or −17 for Zr 4d, Te 5s and Te 5p. A shell may have gaps between its marks, so its centre is a mean and needn't be a level. Weight in a distant band can pull a mark far out, and the centre too.", "Densities of states are of both spins, and are converged to about 5%, except beside narrow peaks and in dips. Those at the Fermi level are averaged over about 0.1 eV, so beside a steep edge they take in its tail.", "The rest of the states lies in shells that aren't named, such as most elements' outer s, or in no orbital, as between the atoms. Most metals' empty p shells aren't projected on, so their neighbours' counts and shares take in part of that weight.", "These states are calculated without spin–orbit coupling, which would split Te 5p."], "values": {"filled_shells": {"Zr 4d": {"electrons_per_atom": 2.7, "centre_eV": -3.19, "lower_mark_eV": -5.0, "upper_mark_eV": -1.0}, "Pd 4d": {"electrons_per_atom": 9.3, "centre_eV": -2.76, "lower_mark_eV": -4.7, "upper_mark_eV": -1.0}, "Te 5s": {"electrons_per_atom": 1.8, "centre_eV": -12.32, "lower_mark_eV": -13.3, "upper_mark_eV": -4.4}, "Te 5p": {"electrons_per_atom": 3.9, "centre_eV": -4.89, "lower_mark_eV": -6.7, "upper_mark_eV": -0.7}}, "states_at_the_fermi_level_per_eV_per_atom": 0.56, "mean_states_per_eV_per_atom_in_ranges_from_the_fermi_level": {"−1.5 to 0 eV": 0.94, "−0.3 to 0 eV": 0.76, "0 to 0.3 eV": 0.5, "0 to 1.5 eV": 0.33}, "shares_at_the_fermi_level_percent": {"Pd 4d": 54, "Te 5p": 25, "Zr 4d": 6, "Te 5s": 2, "the rest": 14}, "states_at_the_fermi_level_per_eV_per_atom_of_its_element": {"Zr 4d": 0.4, "Pd 4d": 0.4, "Te 5s": 0.051, "Te 5p": 0.84}}, "structure": {"cell": {"a": 4.007, "c": 12.439}, "sites": [["Zr", "1a", 0, 0, 0], ["Pd", "1c", 0.5, 0.5, 0], ["Pd", "2e", 0, 0.5, 0.5], ["Pd", "2h", 0.5, 0.5, 0.3219], ["Pd", "4i", 0, 0.5, 0.1564], ["Te", "2g", 0, 0, 0.3405]], "relaxed_in": "r²SCAN", "starting_structure": "a calculated one from the Alexandria database"}, "ground_state": {"method": "r²SCAN", "program": "our DFT code", "energy_above_hull_meV_per_atom": 79, "magnetic_order": "none"}, "notes_on_the_results": {"notes": ["Within 1.5 eV of the Fermi level the density of states, per eV and atom and averaged over about 0.1 eV, is highest (1.36) at the lower end of that range. Within 1.5 eV of the Fermi level it is lowest (0.16) at +1.15 eV."]}, "run_times": {"this_property": ["Our DFT code, r²SCAN single point with density of states (12 atoms, 243 k-points, 1,536-point k-mesh for the density of states): 42 s on 16 vCPUs (Intel Xeon)."]}}